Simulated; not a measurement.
{"material": "I4/mcm TiSb₂(110) on R-3m B₁₃C₂(0001)", "family": "joints between two conductors", "design": {"substrate": "B13C2", "film": "TiSb2", "fit": 1}, "method": "One abrupt interface between two stoichiometric slabs in vacuum, at 0 K, with the film strained to the substrate. Indices are on the axes of each space group's standard setting. Each crystal was relaxed beforehand in r²SCAN+rVV10 in VASP. The learned potential PET-MAD ranked its faces and endings, and with D3 chose the arrangement, and but for magnetic metals and some other magnets set the film's thinning and inner displacements and each slab's far face, which DFT holds as they are. r²SCAN+rVV10 in our DFT code (PAW, 480 eV, dipole correction) relaxed up to 6 Å on each side of the interface, and the same atoms of each slab alone, for up to three pairs of endings. The values are those of the pair with the highest work of separation less the cost of its two cuts, which is the potential's less what the bare slabs gain in DFT.", "check_against_measurements": {"summary": "The works were compared with published values for 30 pairs. The 6 pairs of solid elements, whose values rest on estimated surface energies, were 0.27 J/m² off (root mean square), but the 24 of a metal on a carbide, nitride or boride, mostly measured as liquid drops and then raised by 28% (the median by which the solid metals' calculated surface energies exceed their liquids' measured surface tensions), were 1.3 J/m² too high on average, and their differences hardly beat predicting none (1.15 against 1.26 J/m²). The work functions of 41 faces, nearly all of elements, were 0.31 eV off, and 0.11 eV too low on average. Works between other compounds, and the distance, are unchecked. About a fifth of the library was added after this comparison: most of its magnets, ordered alloys and semimetals, every crystal of over 24 atoms, and those with Pr, Nd or a noble gas.", "properties": {"work of separation": {"bar": "missed, with an error in a change of 1.18 J/m², against a bar of 0.45 and 1.44 for predicting no change", "least_change_taken_as_resolved": "1.45 J/m²"}, "contact potential": {"bar": "missed, with an error in a change of 0.41 eV, against a bar of 0.30 and 0.82 for predicting no change", "least_change_taken_as_resolved": "0.45 eV"}}}, "warnings": ["Nothing tests how far the two crystals would react in time, or whether this interface could be grown. Other faces, endings or oxygen contents can give very different values."], "substrate": {"formula": "B13C2", "space_group": "R-3m", "lattice_lengths_A": [5.644, 5.644, 12.078], "face": "(0001)", "cells_in_the_ending": 1, "outer_planes_before_relaxing": "B, B₃ at 0.6 Å, B₃C at 1.6 Å, B₃C at 2.4 Å", "on_the_relaxed_bare_face": "each element's outermost atom lies at a depth of 0.0 Å for B and 1.0 Å for C", "bare_work_function_eV": 5.29}, "film": {"formula": "TiSb2", "space_group": "I4/mcm", "lattice_lengths_A": [6.677, 6.677, 5.785], "face": "(110)", "cells_in_the_ending": 1, "outer_planes_before_relaxing": "Sb, Ti₂ at 0.9 Å, Sb at 1.9 Å", "on_the_relaxed_bare_face": "each element's outermost atom lies at a depth of 0.0 Å for Sb and 1.1 Å for Ti", "note": "The lattice lengths are the unstrained crystal's, and the bare levels the strained film's.", "bare_work_function_eV": 4.61}, "fit": "1 cell of TiSb₂(110) on 1 of B₁₃C₂(0001), with [1-11] along [11-20], in 27.6 Å² and 63 atoms; the film is strained by +3.5% and −2.4% in the plane and +0.1% along its normal", "values": {"work_of_separation_J_per_m2": 3.09, "shortest_distance_across_A": 2.22, "contact_potential_eV": -0.67}, "standard_errors": {}, "definitions": {"work_of_separation_J_per_m2": "The energy to part the interface into two relaxed slabs, with the film still strained.", "shortest_distance_across_A": "The shortest distance between an atom of the substrate and one of the film.", "contact_potential_eV": "The film's work function less the substrate's, on the bare faces that join."}, "search": ["the learned potential PET-MAD, with D3's dispersion, relaxed 48 placings of 6 pairs of endings, and has a work of separation of 3.13 J/m² for this one", "B₁₃C₂ ends, before relaxing and in one cell of its face, in B, B₃ at 0.6 Å, B₃C at 1.6 Å, B₃C at 2.4 Å", "TiSb₂ ends, before relaxing and in one cell of its face, in Sb, Ti₂ at 0.9 Å, Sb at 1.9 Å"], "other_endings": ["in the same DFT with B₁₃C₂ ending in B₃, B at 0.6 Å, B₃ at 1.3 Å, B₃C at 2.3 Å, which ranks 0.13 J/m² behind: contact potential −0.84 eV and work of separation 3.00 J/m², with a bare work function of 5.45 eV for B₁₃C₂ and Ti–B nearest across (its joined cell's furthest atom, of Ti, moved 1.75 Å; less sure, for a rearranged joined cell)", "in the same DFT with B₁₃C₂ ending in B₃, B₃C at 1.0 Å, B₃C at 1.7 Å, B₃ at 2.7 Å, which ranks 0.13 J/m² behind: contact potential −0.37 eV and work of separation 2.98 J/m², with a bare work function of 4.99 eV for B₁₃C₂ and Ti–B nearest across (its joined cell's furthest atom, of C, moved 0.27 Å)"], "bonding": "shortest distance across 2.22 Å (Ti–B, the film's atom first); contacts within 1.17 times their covalent radii and 0.7 Å of both atoms' shortest: Ti–B 21.7 per nm² at 2.22–2.60 Å, Sb–B 3.6 per nm² at 2.29 Å", "structure": {"cell_A": [[5.644, 0.0, 0.0], [-2.822, 4.888, 0.0], [0.0, 0.0, 38.4]], "symbols": "B B B C B B B B B B C B B B B B B B C B B B B B B C B B B B B B B C B B B B B B C B B B B Sb Sb Sb Ti Ti Sb Sb Sb Sb Ti Ti Sb Sb Sb Sb Ti Ti Sb", "substrate_atoms": 45, "positions_from_the_learned_potential_A": [[0.0, 4.21, 6.89], [-0.81, 2.8, 6.88], [0.82, 2.8, 6.88], [-0.0, 0.01, 7.68], [0.0, 1.54, 7.79], [1.49, 4.12, 7.79], [-1.49, 4.13, 7.79], [2.82, 0.08, 8.43], [4.17, 2.41, 8.42], [1.48, 2.41, 8.42], [2.82, 1.64, 8.75], [0.0, 2.2, 9.48], [0.92, 3.79, 9.48], [-0.92, 3.79, 9.48], [2.82, 1.65, 10.19], [0.0, 1.05, 10.8], [1.91, 4.36, 10.8], [-1.91, 4.36, 10.8], [2.82, 1.63, 11.6], [2.82, 3.21, 11.88], [1.45, 0.84, 11.88], [4.19, 0.84, 11.88], [0.0, 1.68, 12.48], [1.37, 4.05, 12.48], [-1.37, 4.05, 12.48], [0.0, 3.26, 12.76], [2.81, 3.85, 13.56], [0.9, 0.53, 13.57], [4.74, 0.52, 13.52], [0.16, 3.24, 14.18], [2.84, 2.69, 14.88], [1.91, 1.1, 14.9], [3.73, 1.11, 14.77], [0.1, 3.24, 15.63], [0.02, 4.82, 15.88], [-1.3, 2.49, 15.81], [1.44, 2.45, 16.04], [2.9, 3.31, 16.56], [1.42, 0.78, 16.62], [4.37, 0.77, 16.34], [-2.77, 4.88, 16.92], [2.96, 0.57, 17.51], [3.89, 2.1, 17.47], [2.17, 2.09, 17.71], [4.72, 0.46, 18.05], [0.51, 4.35, 31.51], [3.48, 2.86, 31.52], [0.6, 1.15, 30.2], [2.0, 3.6, 29.15], [3.42, 1.16, 29.16], [-0.82, 3.62, 28.32], [1.89, 1.9, 26.81], [4.94, 0.44, 26.81], [-0.81, 3.61, 25.37], [3.42, 1.17, 24.44], [2.01, 3.61, 24.45], [0.6, 1.16, 23.56], [0.48, 4.34, 22.1], [3.54, 2.86, 22.1], [0.62, 1.12, 20.62], [2.11, 3.56, 19.7], [3.41, 1.08, 19.7], [-0.61, 3.4, 19.0]], "relaxed_positions_A": [[0.0, 4.21, 6.89], [-0.81, 2.8, 6.88], [0.82, 2.8, 6.88], [-0.0, 0.01, 7.68], [0.0, 1.54, 7.79], [1.49, 4.12, 7.79], [-1.49, 4.13, 7.79], [2.82, 0.08, 8.43], [4.17, 2.41, 8.42], [1.48, 2.41, 8.42], [2.82, 1.64, 8.75], [0.0, 2.2, 9.48], [0.92, 3.79, 9.48], [-0.92, 3.79, 9.48], [2.82, 1.65, 10.19], [0.0, 1.05, 10.8], [1.91, 4.36, 10.8], [-1.91, 4.36, 10.8], [2.82, 1.63, 11.6], [2.82, 3.21, 11.88], [1.45, 0.84, 11.88], [4.19, 0.84, 11.88], [0.0, 1.68, 12.48], [1.37, 4.05, 12.48], [-1.37, 4.05, 12.48], [0.0, 3.26, 12.76], [2.82, 3.85, 13.56], [0.9, 0.53, 13.56], [4.74, 0.52, 13.53], [0.07, 3.24, 14.18], [2.83, 2.69, 14.88], [1.9, 1.09, 14.89], [3.72, 1.1, 14.79], [0.07, 3.24, 15.63], [0.01, 4.83, 15.88], [-1.32, 2.48, 15.86], [1.41, 2.44, 16.01], [2.86, 3.31, 16.57], [1.39, 0.77, 16.62], [4.37, 0.75, 16.37], [-2.8, 4.87, 16.95], [2.94, 0.57, 17.52], [3.84, 2.1, 17.49], [2.09, 2.08, 17.69], [4.67, 0.41, 18.08], [0.39, 4.35, 31.57], [3.36, 2.87, 31.57], [0.48, 1.16, 30.26], [1.88, 3.61, 29.2], [3.3, 1.17, 29.22], [-0.94, 3.62, 28.37], [1.77, 1.9, 26.87], [4.82, 0.44, 26.87], [-0.94, 3.62, 25.42], [3.29, 1.17, 24.5], [1.89, 3.62, 24.51], [0.48, 1.13, 23.58], [0.39, 4.32, 22.17], [3.41, 2.88, 22.18], [0.53, 1.1, 20.64], [2.04, 3.54, 19.73], [3.31, 1.01, 19.73], [-0.7, 3.33, 19.07]], "largest_force_eV_per_A": 0.013}, "run_times": ["structure search with the learned potential PET-MAD and D3 (63 atoms): 279 s on 16 vCPUs (AMD EPYC).", "r²SCAN+rVV10 relaxation of a slab in our DFT code, 7 runs (18 to 63 atoms): 69 to 388 s each on 16 vCPUs (Intel Xeon).", "r²SCAN+rVV10 single point of a slab in our DFT code, 7 runs (18 to 63 atoms): 21 to 280 s each on 16 vCPUs (AMD EPYC, Intel Xeon)."]}